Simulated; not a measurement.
{"formula": "Y2CoAl3", "space_group": "P6_3/mmc", "property": "magnetic moments under pressure", "method": {"name": "r²SCAN, from cells of slightly less and more volume with the shape and atoms relaxed, at 0 K", "program": "dft", "known_error": "In our tests of r²SCAN on three strongly magnetic metals, the net moment's fall with pressure was within 12% of the measured one in two of them, but three times too small in YFe₂, and in 29 crystals whose d ln m/d ln V was 1 or more, another meta-GGA found no magnetic order in half, and typically differed by a factor of two in the rest."}, "notes": ["The remaining notes are on the crystal's structure and ground state.", "r²SCAN puts the magnetic metals Cr, Fe and Co too low in energy beside many of their compounds, so one that has been made can seem unstable, most of all where that element is among its competing phases.", "r²SCAN can give a metal moments that are too large, or that the real one lacks, and can choose the wrong order."], "caution": "The crystal's structure or ground state is in some doubt; see the notes after the results.", "structure": {"cell": {"a": 5.485, "c": 8.694}, "sites": [["Y", "4f", "1/3", "2/3", 0.059], ["Co", "2a", 0, 0, 0], ["Al", "6h", 0.8367, 0.6734, 0.25]], "relaxed_in": "r²SCAN", "starting_structure": "a calculated one from the Alexandria database"}, "values": {"log_moment_slope_with_log_volume": 2.2, "hydrostatic_bulk_modulus_GPa": 86.9}, "ground_state": {"method": "r²SCAN", "program": "dft", "energy_above_hull_meV_per_atom": 12, "magnetic_order": "antiferromagnetic"}, "notes_on_the_results": {"notes": ["With 2% less and more volume (steps of 0.02 in ln V), and the shape and atoms relaxed, in the same magnetic order, the pressure changes by +1.80 and −1.67 GPa, which is a bulk modulus of 86.9 GPa. Each 1% of volume changes a by 0.32% and c by 0.36%.", "The integral of the spin density's size, which is 0.33 μB per atom, changes by −4.58% when squeezed and by +4.22% when stretched, so d ln m/d ln V is 2.20.", "The remaining notes are on the crystal's structure and ground state.", "A non-collinear magnetic order, of which none was calculated, is likely to be lower.", "In its magnetic order, a distortion strains the crystal by up to 0.3%, which is averaged out in the structure that is given."]}, "run_times": {"this_property": ["r²SCAN relaxation in a fixed cell, 6 runs (24 atoms, 224 k-points, spin-polarised): from 32 s to 62 s (both of those: 3 steps) on 16 vCPUs, summing to 5.1 min."]}}